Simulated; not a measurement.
{"formula": "SrZrN2", "space_group": "P4/nmm", "property": "spin–orbit splittings at the band edges", "method": {"name": "r²SCAN with spin–orbit coupling", "program": "dft", "known_error": "In our tests on 11 semiconductors with no atom heavier than tellurium, r²SCAN's split-off energies were typically 5% under the measured ones (in Carrier and Wei, arXiv:cond-mat/0403409), while its gaps are usually too narrow, and its spin splittings have had only one test against measurement (Sakano et al., arXiv:1205.3005)."}, "notes": ["The bands, and so the gap, were made self-consistent with spin–orbit coupling, with no atom moved.", "The crystal has an inversion, which with time reversal keeps every level twofold, so no band's spins are split.", "The remaining notes are on the crystal's structure and ground state.", "The gap in r²SCAN is typically 20 to 30% too narrow, by our tests."], "values": {"r²SCAN_gap_without_the_coupling_eV": 1.7, "r²SCAN_gap_with_the_coupling_eV": 1.68, "valence_top_at": "Γ", "conduction_bottom_at": "Γ", "valence_spin_splitting_meV": 0, "valence_spin_splitting_coefficient_α_eV_Å": 0, "conduction_spin_splitting_meV": 0, "conduction_spin_splitting_coefficient_α_eV_Å": 0}, "structure": {"origin_choice": 2, "cell": {"a": 4.056, "c": 8.275}, "sites": [["Sr", "2c", 0.25, 0.25, 0.3579], ["Zr", "2c", 0.25, 0.25, 0.9052], ["N", "2a", 0.75, 0.25, 0], ["N", "2c", 0.25, 0.25, 0.6626]], "relaxed_in": "r²SCAN", "starting_structure": "a calculated one from the Materials Project"}, "ground_state": {"method": "r²SCAN", "program": "dft", "energy_above_hull_meV_per_atom": 0, "magnetic_order": "none"}, "notes_on_the_results": {"notes": ["Without the coupling, neither edge is a threefold level that lies clear of the other bands, so no split-off energy is given."]}, "run_times": {"this_property": ["r²SCAN+SOC single point with band energies (8 atoms, 64 k-points, with a search for the band edges over many further k-points): 8 s on 16 vCPUs (AMD EPYC)."]}}